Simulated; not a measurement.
{"material": "amorphous Ta₀.₅Y₀.₅O₁.₂₂N₀.₅₂ on GaN", "family": "amorphous insulators on GaN and silicon carbide", "design": {"channel": "GaN", "host": "Ta", "guest": "Y", "share": 0.5, "nitrogen": 0.3}, "what": "band alignment of amorphous Ta₀.₅Y₀.₅O₁.₂₂N₀.₅₂ on GaN(0001)", "method": "The line-up is the mean of 10 stacks in r²SCAN, and the insulator's edges are the median of 6 vibrating cells in dielectric-dependent PBE0. All were quenched with the learned potential PET-MAD. The channel's edges are HSE06's, with spin–orbit coupling. The code is our DFT code, but for the channel's lattice and spin–orbit shift and the permittivity, which are VASP's. The interfaces are abrupt, with no interlayer. A stack has a gap if r²SCAN gives it over 0.3 eV at its one k-point. The others are averaged in, and the barriers are unsound if they are the majority. The optical permittivity is from r²SCAN in VASP.", "check_against_measurements": {"summary": "Barriers for holes were compared with 18 photoemission values from three groups, mostly of simple oxides on GaN. A change of insulator within one group's values was 0.63 eV off, against 1.03 eV for predicting no change, but among the metal oxides alone it was hardly better than predicting no change. Barriers for electrons failed the same check (1.6 eV off, no better than no change), and oxynitrides, the interface's own dipole and the other properties are unchecked.", "properties": {"barrier for holes": {"bar": "missed, with an error in a change of 0.63 eV, where 0.5 was allowed and predicting no change gives 1.03", "least_change_taken_as_resolved": "0.65 eV"}}, "failed": {"barrier for electrons": "an error in a change of 1.63 eV, against a bar of 0.50 and 1.60 for predicting no change"}}, "known_limit": "Against 12 measured cases on GaN and SiC, ten of this method's conduction edges were within about 0.8 eV, as often high as low. MgO's was about 3 eV too low, and that of an oxide of Al and Ti 1.5 eV too high. So a change in the barrier for electrons between insulators was no better than predicting none.", "caveats": ["By our own rule, a cell is partly crystallised if its cations' strongest Bragg peak is over half a perfect crystal's. Glassy ones have 0.15 to 0.4 of it, and some lie between.", "The hybrid's gaps of these glasses can miss those of real films by about 2 eV either way. Silica's is 9.9 eV against a measured 8.9 (Afanas'ev and Stesmans, 2000), and MgO's barriers on GaN are 2.3 eV for holes and 0.1 for electrons, against a measured 1.2 and 2.8 (Supardan and colleagues, 2019)."], "against_photoemission": "This very pair wasn't compared. In the check's Ta₂O₅ on GaN, the insulator's conduction edge over the channel's valence edge is 0.78 eV above one group's measured value, and the barrier for holes is 0.44 eV above one group's measured value. Nitrogen moves the valence edge, and this design may miss by another amount.", "percent_of_stacks_with_a_gap": 100.0, "channel_gap_ev": 3.154, "values": {"electron_barrier_ev": 0.922, "hole_barrier_ev": 0.08, "insulator_gap_ev": 4.157, "density_g_cm3": 6.876, "optical_permittivity": 4.83}, "standard_errors_of_sampling": {"electron_barrier_ev": 0.113, "hole_barrier_ev": 0.116, "insulator_gap_ev": 0.109, "density_g_cm3": 0.087, "optical_permittivity": 0.084}, "partly_crystallised_but_counted_with_the_rest": {"stacks": "0 of 10", "cells_of_the_glass": "0 of 6"}, "definitions": "The barrier for holes is the channel's valence edge less the insulator's, and that for electrons is the insulator's conduction edge less the channel's. By our own rule, the glass's valence edge passes over one filled level for every 20 anions, which in oxides usually puts it 0.2 to 0.7 eV under the highest, and with nitrogen can put it further. Its conduction edge passes over up to as many empty levels that are spread over fewer than ten atoms.", "run_times": ["r²SCAN and HSE06 on the channel's crystal in our DFT code (4 atoms): 11 s on 16 vCPUs (Intel Xeon).", "melt, quench and vibrations of the glass with PET-MAD, 6 runs (104 atoms): 2,292 to 4,140 s each on 4 vCPUs (AMD EPYC).", "r²SCAN relaxation of the glass in our DFT code, 6 runs (104 atoms): 187 to 1,964 s each on 16 vCPUs (AMD EPYC, Intel Xeon).", "levels of the glass in our DFT code, once with HSE06 and twice with dielectric-dependent PBE0, 6 runs (104 atoms): 296 to 959 s each on 16 vCPUs (AMD EPYC, Intel Xeon).", "melt and quench of the insulator on the channel with PET-MAD, 10 runs (280 atoms): 1,404 to 2,167 s each on 16 vCPUs (AMD EPYC).", "r²SCAN relaxation of the stack in our DFT code, 10 runs (370 atoms): 346 to 1,649 s each on 16 vCPUs (AMD EPYC, Intel Xeon)."]}